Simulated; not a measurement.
{"formula": "ScTiAs", "space_group": "P4/nmm", "property": "Bader charges", "method": {"name": "r²SCAN, with Bader's analysis of the density", "program": "our DFT code", "known_error": "In our tests on over 100 crystals, our DFT code's and VASP's mean charges of an element differed by 0.01 e in the median, and by about 0.3 e at most, in perchlorates, where our DFT code's match a calculation with all the electrons."}, "notes": ["A Bader charge is not an oxidation state: in a salt it's usually smaller, and in an alloy it also counts how the atoms share the space.", "Our own script averages the atoms' charges, and gives any maximum of the density on a bond between two like atoms of a non-metal or metalloid to those atoms.", "Electrons between the atoms, as in an electride, count as an atom's unless the density has a maximum there."], "caution": "The crystal's structure or ground state is in some doubt; see the notes after the results.", "structure": {"origin_choice": 2, "cell": {"a": 3.831, "c": 7.293}, "sites": [["Sc", "2c", 0.25, 0.25, 0.3542], ["Ti", "2a", 0.75, 0.25, 0], ["As", "2c", 0.25, 0.25, 0.7381]], "relaxed_in": "r²SCAN", "starting_structure": "a calculated one from the Alexandria database"}, "values": {"mean_charges_e": {"Sc": 1.44, "Ti": 0.64, "As": -2.08}, "mean_basin_volumes_Å3": {"Sc": 12.1, "Ti": 13.7, "As": 27.7}}, "ground_state": {"method": "r²SCAN", "program": "our DFT code", "energy_above_hull_meV_per_atom": 0, "magnetic_order": "antiferromagnetic", "kind_of_order_is_decided_in_this_method": false}, "notes_on_the_results": {"notes": ["The remaining notes are on the crystal's structure and ground state.", "The magnetic order is undecided, since the lowest states are too close to rank with confidence. DFT often gives a metal weak moments that the real one lacks, so this one's may not be real."]}, "run_times": {"this_property": ["Our DFT code, r²SCAN single point with Bader charges (12 atoms, 400 k-points, spin-polarised): 52 s on 16 vCPUs (AMD EPYC)."]}}